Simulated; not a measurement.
{"formula": "ZrSn2", "space_group": "Fddd", "property": "surface energy and work function", "of": {"face": "(1 1 1)", "termination": "Sn, with Sn at 1.10 Å and Zr at 1.46 Å beneath it as cut"}, "method": {"name": "r²SCAN on a slab", "program": "dft", "known_error": "In our r²SCAN tests, work functions were 0.2 eV too low on average and up to 0.7 (37 faces of 16 crystals), and five elements' mean surface energies within 21% of measurement; compounds' are untested."}, "notes": ["The surface stress is rough: in our test on one face of a metal, it went from 0.8 to 1.9 N/m with the mesh and the thickness.", "The cut breaks 22.5 Sn–Sn (2.99 to 3.27 Å), 19.3 Zr–Sn (2.97 to 3.28 Å) and 3.2 Zr–Zr (3.75 Å) bonds per nm², for the two new faces together.", "The slab is bare and stoichiometric. A learned potential (PET-OMat) chose its cut and starting positions, from which r²SCAN relaxed it. A reconstruction may have been missed, and no other thickness was tried.", "The values leave out spin–orbit coupling."], "caution": "The crystal's structure or ground state is in some doubt; see the notes after the results.", "structure": {"origin_choice": 2, "cell": {"a": 5.692, "b": 9.658, "c": 9.952}, "sites": [["Zr", "8a", 0.125, 0.125, 0.125], ["Sn", "16f", 0.125, 0.456, 0.125]], "relaxed_in": "r²SCAN", "starting_structure": "a calculated one from the Materials Project", "slab": {"atoms": 24, "thickness_A": 17.6, "surface_cell": {"a": 5.61, "b": 5.73, "gamma": 104.6}}}, "values": {"surface_energy_J_per_m2": 1.08, "work_function_eV": 4.23, "tensile_surface_stress_averaged_over_directions_N_per_m": 1.9, "outer_atoms_move_out_from_slab_middle_A": {"Sn": -0.19}}, "ground_state": {"method": "r²SCAN", "program": "dft", "energy_above_hull_meV_per_atom": 0, "magnetic_order": "none"}, "notes_on_the_results": {"notes": ["The remaining notes are on the crystal's structure and ground state.", "Learned potentials relaxed some other structures of this formula and put them higher, and DFT didn't calculate them, so one may still be lower."]}, "run_times": {"this_property": ["The learned potential PET-OMat, first guess at the structure, which DFT may not use (6 atoms): 14 s on 4 vCPUs (AMD EPYC).", "The learned potential PET-OMat, screening and relaxations of candidate slabs, 4 runs (at most 112 atoms): from 21 s (1 face) to 1.8 min (14 faces) on 16 vCPUs, summing to 3.3 min.", "r²SCAN relaxation in a fixed cell, 3 runs (49 k-points, cell with vacuum): from 45 s (18 atoms, 5 steps) to 58 s (24 atoms, 5 steps) on 16 vCPUs (AMD EPYC), summing to 2.6 min.", "r²SCAN single point, 3 runs (100 k-points, cell with vacuum): from 36 s (18 atoms) to 65 s (24 atoms) on 16 vCPUs (AMD EPYC), summing to 2.3 min.", "r²SCAN single point, 3 runs (6 atoms): from 48 s (1,400 k-points) to 77 s (1,500 k-points) on 4 vCPUs (Intel Xeon), summing to 3.1 min.", "Together these used 2.4 vCPU-hours.", "These runs were for 3 cuts of its faces together."]}}